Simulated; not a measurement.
{"material": "amorphous Hf₇₄Al₁₈La₈ oxide", "nominal_atomic_percent": {"Al": 6.27, "Hf": 25.78, "La": 2.79, "O": 65.16}, "how_its_cells_were_made": "The learned potential PET-MAD-S 1.6 cooled 6 melts of about 100 atoms (starting temperature 4200 to 4500 K) at 92 to 280 K/ps, with its pressure corrected to DFT's, to 45% of their starting temperature, and then to 300 K in a few ps. VASP, in r²SCAN+rVV10 without spin, then relaxed each glass's atoms and volume at 0 K. Springs kept the hot anions from pairing. So fast a quench leaves more disorder than a real glass has, and the composition may really crystallise or unmix.", "cell": "Number 6 of 6. One cell's values scatter about the glass's.", "atoms_in_the_cell": {"Al": 6, "Hf": 26, "La": 2, "O": 64}, "structure": {"method": "A learned potential's quench, last relaxed in r²SCAN+rVV10 by our DFT code.", "cubic_cell_side_angstrom": 10.519, "positions_angstrom": {"Al": [[8.12, 2.37, 6.3], [1.4, 5.57, 2.97], [9.15, 2.23, 1.16], [4.94, 1.59, 2.94], [9.52, 5.08, 0.93], [5.67, 7.58, 6.11]], "Hf": [[6.95, 2.91, 9.7], [8.15, 9.84, 0.14], [1.94, 5.82, 5.86], [9.78, 4.14, 8.36], [2.47, 3.34, 7.96], [4.88, 4.07, 5.76], [8.13, 9.63, 6.66], [7.74, 0.64, 3.71], [4.74, 5.87, 8.59], [7.07, 4.35, 2.86], [5.55, 9.27, 2.25], [4.99, 0.81, 6.42], [5.6, 8.98, 8.76], [0.68, 0.78, 6.07], [3.99, 4.1, 0.77], [3.99, 0.75, 10.23], [0.83, 0.89, 9.67], [4.32, 6.37, 3.19], [2.48, 2.58, 4.02], [9.73, 7.41, 8.96], [2.47, 8.81, 7.81], [2.68, 8.95, 4.45], [9.97, 3.67, 4.18], [0.82, 0.39, 2.36], [7.81, 5.49, 6.09], [6.51, 6.69, 0.37]], "La": [[9.03, 7.73, 3.28], [2.11, 7.92, 0.76]], "O": [[3.67, 8.49, 2.51], [4.51, 2.19, 4.7], [2.02, 2.42, 6.09], [9.39, 3.81, 6.26], [7.54, 9.81, 8.74], [7.99, 2.81, 8.07], [0.53, 8.98, 2.34], [1.05, 4.86, 7.46], [0.4, 5.47, 4.66], [8.49, 7.75, 0.04], [0.9, 9.72, 4.95], [6.21, 4.82, 9.66], [10.26, 5.57, 9.87], [8.42, 5.25, 4.15], [7.44, 7.43, 5.57], [9.57, 8.5, 7.33], [8.85, 5.92, 7.76], [2.64, 0.52, 3.44], [7.63, 9.51, 2.22], [9.34, 0.88, 6.68], [3.61, 9.32, 9.5], [3.67, 2.77, 2.27], [0.52, 1.77, 4.18], [7.93, 5.68, 1.47], [6.95, 0.97, 6.01], [3.45, 10.03, 6.1], [5.7, 0.07, 3.8], [2.06, 0.03, 0.63], [7.81, 1.37, 0.25], [6.03, 9.25, 6.7], [5.83, 5.82, 6.71], [2.0, 7.74, 6.21], [6.49, 7.17, 8.87], [5.49, 4.98, 1.66], [6.55, 2.39, 2.71], [8.8, 3.64, 10.38], [4.8, 0.48, 1.5], [3.3, 4.55, 9.44], [2.87, 5.58, 1.83], [4.44, 6.74, 10.41], [6.83, 3.66, 5.95], [4.43, 2.66, 7.23], [9.13, 3.65, 2.26], [6.09, 8.98, 0.26], [0.49, 2.54, 8.46], [0.32, 1.9, 0.8], [10.03, 9.92, 10.05], [5.14, 0.53, 8.5], [4.5, 7.64, 4.8], [8.49, 2.32, 4.49], [0.07, 6.14, 1.96], [6.02, 7.29, 2.37], [3.19, 4.64, 4.55], [3.51, 5.04, 7.02], [5.08, 2.53, 10.43], [2.24, 6.94, 3.83], [1.41, 10.52, 7.84], [1.2, 3.8, 3.02], [5.7, 5.14, 4.14], [9.28, 0.86, 2.35], [4.29, 7.69, 7.63], [2.65, 1.96, 9.48], [1.25, 7.81, 9.05], [8.6, 9.66, 4.66]]}}, "density": {"method": "The volume that VASP's r²SCAN+rVV10 gave after the learned potential's quench.", "known_error": "It was 4% from the measured density (root mean square) in 45 oxide glasses and dense films.", "g_per_cm3": 8.71}, "thermal_conductivity": {"method": "Calculated by the harmonic theory of Allen and Feldman, in r²SCAN+rVV10 without spin, by our plane-wave PAW DFT code. That relaxed the cell's atoms again at its volume, to 0.003 eV/Å, and found its force constants by perturbation theory, at 500 eV and Γ. They were interpolated to 4×4×4 wavevectors, with the long-ranged forces of the Born charges. A mode's diffusivity sums its couplings to the others by the heat flux, and we gave that sum's delta function a Gaussian's standard deviation of 1.2 meV, which is four spacings of the lower half of the modes. The modes have Bose–Einstein statistics, and the structure is frozen at every temperature. Anharmonicity, the long free paths of sound waves, any electrons' heat and a film's interfaces are left out.", "known_error": "It usually reads low, and it failed its check on films. For about 55 bulk oxide glasses at room temperature, it gave a median 0.8 of the measured value, and 0.65 to 1.1 for eight in ten. About a quarter of those were measured as diffusivities, which we multiplied by our own heat capacities. For 19 oxide and nitride films the median was 0.8 too, but that range was 0.5 to 1.6, and it predicted the changes between one laboratory's films no better than assuming none. In–Zn and In–Ga–Zn oxides read 0.45 to 0.75, and no oxide of Hf or Zr could be checked. Other temperatures are nearly unchecked, and the cold values can be much lower still, as Si₃N₄'s was at 100 K.", "at_300_k_w_per_m_k": 0.858, "along_x_y_and_z_at_300_k_w_per_m_k": [0.864, 0.859, 0.85], "by_temperature_w_per_m_k": {"100 K": 0.398, "150 K": 0.562, "200 K": 0.692, "250 K": 0.788, "300 K": 0.858, "400 K": 0.946, "500 K": 0.995, "600 K": 1.02}}, "dielectric_response": {"method": "Perturbation theory in r²SCAN+rVV10 by our DFT code, on a shifted 2×2×2 mesh, with the ions' part from the harmonic modes at Γ. One soft mode can dominate that part in a cell.", "known_error": "These weren't themselves checked against measurements. In 356 oxide cells both constants were a median 2% above those of a method in VASP, whose static constant erred by about 25% against measured oxides. That one was 1.6 to 1.8 times too high for five of nine films with much La or Zr, and only 0.4 to 0.6 of the four highest measured constants, those of Nb₂O₅, SrTa₂O₆, LaLuO₃ and a bismuth borate.", "electronic_dielectric_constant": 4.23, "static_dielectric_constant": 20.2, "mean_born_charges_e": {"Al": 3.08, "Hf": 4.89, "La": 4.39, "O": -2.41}}, "notes_on_the_results": {"remarks": ["1 of the 6 melts showed Bragg peaks at first, and ended amorphous only when cooled again, faster."]}, "run_times": ["r²SCAN+rVV10 relaxation, perturbation theory with a field and Allen–Feldman sums in our DFT code (98 atoms): 684 s on 16 vCPUs (AMD EPYC)."]}